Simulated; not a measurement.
{"formula": "GeS", "space_group": "Pnma", "property": "point defect", "of": {"defect": "F on S's site"}, "method": {"name": "r²SCAN+rVV10 supercell at one k-point, searched from several starting structures in PBEsol, corrected for its size, and set against HSE06's band edges", "program": "VASP 6.6.1, with our DFT code for the band edges and the permittivity, and pydefect 0.10.1 for the correction", "known_error": "Twenty donors' levels were 0.15 eV from measured ones on average, but the seven deeper than 0.1 eV were 0.4 off and the worst 1.4; formation energies were 0.5 eV off for Schottky and Frenkel pairs, nearly all in halides, and a like calculation of neutral oxygen vacancies was 0.8 eV off."}, "notes": ["Charges from +1 to −1 were calculated, in a supercell of 48 atoms whose images lie 9.6 Å apart. There, at one mean-value k-point, away from Γ, VASP relaxed nine defect structures with PBEsol, and then, with r²SCAN+rVV10, the best at each charge that the defect held. A relaxation stops, often at its first step in the second functional, once it is predicted to gain under 4 meV more in the first or 8 meV in the second, and that gain is counted. One that runs out of steps may have up to 50 meV left. The size correction (after Kumagai and Oba) uses a static permittivity of 16 to 20 by axis.", "F₂ is taken as no richer than at 1000 K and 1 bar, and all else is at 0 K.", "Only the nearest neighbours are listed, so longer bonds may be left out.", "The remaining notes are on the crystal's structure and ground state.", "The gap in r²SCAN+rVV10 is typically 20 to 30% too narrow, by our tests."], "values": {"host_band_gap_eV": 1.69, "stable_charges": [1, -1], "transition_levels": [{"charges": "+1/-1", "above_valence_band_eV": 1.05, "below_conduction_band_eV": 0.64}], "formation_energy_with_fermi_level_at_valence_band_top_eV": {"+1": 0.42, "0": 1.61, "-1": 2.52}, "formation_energy_with_fermi_level_in_mid_gap_eV": 1.26, "growth_for_these_energies": {"favours_the_defect": "most", "chemical_potentials_from_elements_at_0_K_eV": {"F": -3.33, "S": -0.6}, "in_equilibrium_with": ["the phases into which the crystal would decompose, in its place", "elemental Ge", "solid Ge₃F₈ from the Materials Project"]}, "capture_of_a_carrier": {"charge_before": -1, "captures": "hole", "zero_phonon_line_eV": 0.91, "relaxation_energy_eV": 0.4, "mean_phonon_energy_meV": 19, "huang_rhys_factor": 20.7, "classical_barrier_to_nonradiative_capture_eV": 0.16, "emission_peak_if_radiative_eV": 0.51, "emission_width_at_300_K_eV": 0.35}}, "structure": {"cell": {"a": 10.573, "b": 3.605, "c": 4.424}, "sites": [["Ge", "4c", 0.1244, 0.25, 0.1302], ["S", "4c", 0.3476, 0.25, 0.9902]], "relaxed_in": "r²SCAN+rVV10", "starting_structure": "a measured one from the Crystallography Open Database"}, "ground_state": {"method": "r²SCAN+rVV10", "program": "our DFT code", "energy_above_hull_meV_per_atom": 20, "magnetic_order": "none"}, "notes_on_the_results": {"notes": ["Aligned by the mean electrostatic potential, HSE06's valence-band top lies 0.20 eV below r²SCAN+rVV10's, and its conduction-band bottom 0.21 eV above r²SCAN+rVV10's, whose gap is 1.28 eV with the supercell's settings. Unless it is said below, a deep level stays put while those edges move, so its depth changes by that edge's shift.", "The level (+1/−1) takes more than one electron at once (negative U), and there the charge 0 lies 0.14 eV higher.", "At a charge of +1, it has 2 Ge at 2.04 to 2.11 Å, where S had 3 Ge at 2.43 Å, and lies 0.5 Å off the site, and one Ge atom has moved 0.7 Å away from the defect's site. At a charge of −1, it has 1 Ge at 1.89 Å, where S had 3 Ge at 2.43 Å, and lies 0.9 Å off the site, and 2 Ge atoms have moved 0.8 to 1.0 Å off their sites.", "These energies put the crystal 20 meV per atom above its competing phases of other formulas, which is within the functional's error, so it is taken as level with them, which narrows the chemical potentials' range or fixes them.", "At a charge of −1 the defect can capture a hole from the valence-band top, which frees 0.91 eV. The atoms then move, by 5.5 amu^½ Å in mass-weighted distance, and give 0.40 eV to phonons, so the emission peaks at 0.51 eV. Of that relaxation, 0.05 eV is the correction for the cell's size, mostly for the ions' polarisation beyond it. The motion and its forces are only those within the cell. By the forces that set off that motion, the phonons' mean energy is 19 meV, and so the Huang–Rhys factor is 21. That makes the band 0.21 eV wide at half its height in the cold, and 0.35 eV at 300 K. The two states' parabolas cross 0.16 eV up, which is the classical barrier to capture without light. Any error in HSE06's gap passes into these energies. This capture is at the level (0/−1), 0.91 eV above the valence-band top and 0.78 eV below the conduction-band bottom. That isn't among the levels above, since the state at a charge of 0 misses being stable by 0.14 eV where it comes nearest. In that state, with one unpaired electron and 44% of the atoms' spin on one Ge, it has 1 Ge at 1.88 Å, where S had 3 Ge at 2.43 Å, and lies 0.7 Å off the site, and 2 Ge atoms have moved 0.7 to 0.8 Å off their sites. Stiff modes rule the phonons' mean energy, so the Huang–Rhys factor is a lower bound. In our tests in GaN, this method's emission peaks were 0.15 to 0.9 eV too low."]}, "run_times": {"this_property": ["Our DFT code, r²SCAN single point, 2 runs (8 atoms): 4 s (60 k-points) and 7 s (240 k-points) on 4 vCPUs (AMD EPYC).", "Our DFT code, r²SCAN single point with band energies, 3 runs (8 atoms): from 4 s (60 k-points, bands at 14 k-points) to 10 s (60 k-points, bands at 100 k-points) on 4 vCPUs (AMD EPYC), summing to 21 s.", "Our DFT code, HSE06 single point with band energies (8 atoms, 96 k-points, bands at 3 k-points): 56 s on 16 vCPUs (AMD EPYC).", "Our DFT code, r²SCAN DFPT Γ-point phonons, permittivity and Born charges with their ground state (8 atoms, 120 k-points, 576-point k-mesh for the density and further k-points of its own for the field's response): 55 s on 16 vCPUs (AMD EPYC).", "pydefect, finite-size charge corrections, 9 runs: 2 to 3 s each on 4 vCPUs (AMD EPYC), summing to 19 s.", "Its runs, timed or not, include those on the perfect crystal, and any on an element, but not those behind its hull of competing phases."]}}